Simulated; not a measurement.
{"formula": "Ca3GeO", "space_group": "Pnma", "property": "refractive index and optical absorption", "method": {"name": "r²SCAN by independent particles, moved to HSE06's gap, without excitons, local fields, phonons or spin–orbit coupling", "program": "dft", "known_error": "In our tests on 54 crystals with direct gaps over 1.2 eV, it missed the refractive index measured below the gap by 3% on average, while Abbe numbers were about a quarter too high, and absorption near the edge was often only half the measured."}, "caution": "Some of these results are doubtful; see the notes after them.", "structure": {"cell": {"a": 6.649, "b": 9.413, "c": 6.669}, "sites": [["Ca", "4c", 0.002, 0.25, 0.0383], ["Ca", "8d", 0.2351, 0.0195, 0.7351], ["Ge", "4c", 0.4933, 0.25, 0.9989], ["O", "4a", 0, 0, 0]], "relaxed_in": "r²SCAN", "starting_structure": "a calculated one from the Alexandria database"}, "values": {"refractive_index_at_long_wavelengths": 3.46, "electronic_permittivity": 12.0, "refractive_index_at_589_nm": 3.39, "refractive_index_at_589_nm_by_polarisation": {"along a": 3.37, "along b": 3.4, "along c": 3.41}, "birefringence_at_long_wavelengths": 0.015, "birefringence_at_589_nm": 0.037, "abbe_number": null, "onset_of_direct_absorption_at_1_per_μm_eV": 0.7, "onset_above_band_gap_eV": 0.02, "onset_of_direct_absorption_at_10_per_μm_eV": 1.29, "direct_absorption_at_589_nm_per_μm": 24, "efficiency_of_an_ideal_solar_cell_0.5_μm_thick_by_direct_absorption_percent": 22.4}, "measured": ["The measured optical gap is 0.8 eV, from a Tauc plot for a direct gap, at room temperature, by diffuse reflectance, on a pressed powder, for the crystal whose published structure has space group Imma (Ohashi et al., 2020).", "A measured optical gap includes the effect of vibrations, which usually narrow it, by as much as 1 eV in the widest gaps. The exciton's binding lowers it too, and only some calculations include that. It can lie above a calculated one where the gap is indirect or forbidden, or where it is read from a Tauc plot, which depends on the kind of transition that is assumed."], "ground_state": {"method": "r²SCAN", "program": "dft", "energy_above_hull_meV_per_atom": 0, "magnetic_order": "none"}, "notes_on_the_results": {"notes": ["Every transition is moved up by 0.25 eV, which makes the least direct gap 0.68 eV, as in HSE06. That is also its band gap.", "The transition across r²SCAN's least direct gap, at Γ, is allowed: its Kane energy 2|p|²/m is 3.89 eV, as a mean over polarisations. Several states lie at each end, and the Kane energy is summed over those at one end.", "The polarisations' onsets lie close together: their spread, from where one reaches 1 per μm to where all do, is 0.01 eV.", "Up to 8 eV, the mean ε₂, smoothed, has peaks of 9.7 at 2.7 eV and 14 at 3.7 eV.", "Light of 589 nm lies above the direct gap, so the index there is the real part of a complex one, which we haven't tested and which can change fast with the wavelength. The mean index doesn't rise from 656 nm to 486, where it is 3.45 and 3.34, so it has no Abbe number.", "Sunlight (AM1.5G) offers 61.1 mA/cm² above the band gap of 0.68 eV, of which a film 500 nm thick on a mirror, with no reflection at its front, absorbs 60.3. With only the radiative loss of a perfect absorber with that gap, a film's efficiency would be 22.4%.", "Spin–orbit coupling, which is left out, narrows the band gap by 0.05 eV, and may move the onsets by as much.", "The onsets share the error of HSE06's gap. In our tests on 27 semiconductors to which it gave under 1 eV, HSE06 missed the measured gap by 0.2 eV on average.", "The remaining notes are on the crystal's structure and ground state.", "In r²SCAN, a gap as narrow as this crystal's is often half the real one, or less."]}, "run_times": {"this_property": ["HSE06 single point (20 atoms, 32 k-points): 24 s on 16 vCPUs (AMD EPYC).", "r²SCAN single point with independent-particle optics, 2 runs (20 atoms, 90 k-points): 45 s (1 k-point for the optics, 85 empty bands) and 20 min (140 empty bands) on 4 vCPUs (AMD EPYC).", "Together these used 88 vCPU-minutes."]}}